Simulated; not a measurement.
{"formula": "CaFe4(PO4)4", "space_group": "P1", "property": "effective masses", "method": {"name": "r²SCAN+U without spin–orbit coupling or phonons, as the bare bands' conductivity masses, averaged over each edge's carriers at 300 K", "program": "The DFT code and BoltzTraP2 26.3.1"}, "notes": ["A carrier's mass is the harmonic mean over directions.", "The distance to the next band is the least at one k-point, among the states within 0.1 eV of the edge.", "A density-of-states mass is that of one band with both spins which would hold as many carriers.", "The moments are held in their order, which a real crystal may have lost at 300 K. Another order, even of nearly the same energy, can halve or double a heavy mass.", "Values are capped at 50 mₑ. A heavier mass is only rough, and the interpolation's noise can make it far too light.", "These masses can depend strongly on the U, and with the same U two codes differed by a quarter in one of our tests. Real carriers in such a crystal may hop as small polarons, which are left out.", "Coordinates of k are in the reciprocal axes of the conventional cell.", "The remaining notes are on the crystal's structure and ground state.", "In our tests on oxides, the gap in r²SCAN with a U missed measured ones by 0.5 eV on average, and was about as often too wide as too narrow.", "r²SCAN+U can choose the wrong magnetic order, or give one to a crystal that really has none."], "caution": "Some of these results are doubtful; see the notes after them.", "structure": {"cell": {"a": 5.371, "b": 8.455, "c": 8.719, "alpha": 93.58, "beta": 93.69, "gamma": 102.97}, "sites": [["Ca", "1a", -0.0054, -0.0029, -0.0012], ["Fe", "1a", 0.2915, 0.6819, 0.0133], ["Fe", "1a", 0.3842, 0.2408, 0.4971], ["Fe", "1a", 0.7477, 0.7901, 0.5145], ["Fe", "1a", 0.7084, 0.3201, 0.0139], ["P", "1a", 0.1943, 0.3231, 0.1717], ["P", "1a", 0.2482, 0.852, 0.3388], ["P", "1a", 0.7403, 0.6687, 0.8386], ["P", "1a", 0.884, 0.1785, 0.6746], ["O", "1a", 0.0284, 0.7482, 0.8577], ["O", "1a", 0.1674, 0.2538, 0.6548], ["O", "1a", 0.1601, 0.4764, 0.0969], ["O", "1a", 0.1737, 0.8458, 0.1658], ["O", "1a", 0.3004, 0.0281, 0.4086], ["O", "1a", 0.325, 0.3682, 0.3361], ["O", "1a", 0.3512, 0.2256, 0.0761], ["O", "1a", 0.4889, 0.7829, 0.3579], ["O", "1a", 0.6107, 0.7915, 0.9272], ["O", "1a", 0.6435, 0.6485, 0.6661], ["O", "1a", 0.7182, 0.2749, 0.5876], ["O", "1a", 0.6636, 0.5065, 0.9074], ["O", "1a", 0.8209, 0.9992, 0.6102], ["O", "1a", 0.8423, 0.1802, 0.846], ["O", "1a", 0.922, 0.2115, 0.1684], ["O", "1a", 1.0317, 0.7477, 0.4204]], "relaxed_in": "r²SCAN+U (U = 2.5 eV on Fe)", "starting_structure": "a calculated one from the Alexandria database"}, "values": {"electron_mass_mₑ": "over 50", "electron_masses_by_direction_mₑ": {"along a": 33, "at 11° from the normal to the ac plane": "over 50", "at 6° from the normal to the ab plane": "over 50"}, "electron_density_of_states_mass_mₑ": 15, "effective_density_of_conduction_states_at_300_K_per_cm3": 1.4e+21, "conduction_bottom_at": "zone-boundary point k = (−0.5, 0.5, 0.5)", "distance_to_the_next_conduction_band_of_its_spin_eV": 0.03, "distance_to_the_conduction_bottom_of_the_other_spin_eV": 0.05, "hole_mass_mₑ": "over 50", "hole_masses_by_direction_mₑ": {"at 19° from the normal to the bc plane": "over 50", "at 18° from c": "over 50", "at 8° from the normal to the ac plane": "over 50"}, "hole_density_of_states_mass_mₑ": 17, "effective_density_of_valence_states_at_300_K_per_cm3": 1.7e+21, "valence_top_at": "zone-boundary point k = (0, 0, 0.5)", "distance_to_the_next_valence_band_of_its_spin_eV": 1.59, "distance_to_the_valence_top_of_the_other_spin_eV": 0.14}, "ground_state": {"method": "r²SCAN+U", "program": "dft", "energy_above_hull_meV_per_atom": 74, "magnetic_order": "ferrimagnetic"}, "notes_on_the_results": {"notes": ["Electrons, whose edge lies at the zone-boundary point k = (−0.5, 0.5, 0.5): 32.8 mₑ along a, 1000 at 11° from the normal to the ac plane and 1700 at 6° from the normal to the ab plane, with a harmonic mean of 94. Their density-of-states mass, that of one band with both spins which would hold as many carriers as all their valleys do, is 14.6 mₑ. At the edge's own wavevector, the next band of its spin lies 0.16 eV higher. Among the states within 0.1 eV of the edge, that vertical distance falls to about 0.03 eV. The other spin's edge lies about 0.05 eV higher.", "Holes, whose edge lies at the zone-boundary point k = (0, 0, 0.5): 260 mₑ at 19° from the normal to the bc plane, 730 at 18° from c and 2500 at 8° from the normal to the ac plane, with a harmonic mean of 530. Their density-of-states mass, that of one band with both spins which would hold as many carriers as all their valleys do, is 16.6 mₑ. At the edge's own wavevector, the next band of its spin lies 1.63 eV lower. Among the states within 0.1 eV of the edge, that vertical distance falls to about 1.59 eV. The other spin's edge lies about 0.14 eV lower.", "The remaining notes are on the crystal's structure and ground state.", "The crystal's relaxation moved far from the starting structure.", "Its opposed Fe moments are equal, as in an antiferromagnet, and it counts as ferrimagnetic only because no symmetry relates their sites."], "on_the_method": {"known_error": "We have no test on magnets or on bands as narrow as its electrons' and holes', whose masses depend strongly on the functional and the U, and whose real carriers often hop as small polarons."}}, "run_times": {"this_property": ["r²SCAN+U single point with band energies, 4 runs (25 atoms, 112 k-points, spin-polarised): from 99 s (bands at 74 k-points) to 4.1 min (bands at 320 k-points) on 16 vCPUs (AMD EPYC), summing to 11 min.", "BoltzTraP2, band interpolation and Boltzmann transport (25 atoms, 8 bands, 74 irreducible k-points): 4 s on 4 vCPUs (Intel Xeon).", "Together these used 2.9 vCPU-hours."]}}